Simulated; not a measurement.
{"formula": "SrMgPt2Sn", "space_group": "I-4m2", "property": "band gap", "method": {"name": "HSE06, without phonons or spin–orbit coupling", "program": "dft", "known_error": "In our tests HSE06 closed several narrow gaps, of up to 0.3 eV, and an optical one of 0.75 eV. A zero can also be false where the real crystal has a lower symmetry."}, "values": {"band_gap_eV": 0.0, "band_gap_with_spin_orbit_eV": null}, "structure": {"cell": {"a": 4.36, "c": 11.678}, "sites": [["Sr", "2a", 0, 0, 0], ["Mg", "2c", 0, 0.5, 0.25], ["Pt", "4e", 0, 0, 0.3867], ["Sn", "2d", 0, 0.5, 0.75]], "relaxed_in": "r²SCAN", "starting_structure": "a calculated one from the Alexandria database"}, "ground_state": {"method": "r²SCAN", "program": "dft", "energy_above_hull_meV_per_atom": 48, "band_gap_eV": 0.0, "band_gap_with_spin_orbit_eV": 0.0, "magnetic_order": "none"}, "notes_on_the_results": {"notes": ["HSE06 with spin–orbit coupling wasn't run, since so plain a metal would have no gap with it either."]}, "run_times": {"this_property": ["HSE06 single point with band energies (5 atoms, 147 k-points, bands at 7 k-points): 14 s on 16 vCPUs (AMD EPYC)."]}}